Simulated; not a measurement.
{"formula": "Ca5Ga2P6", "space_group": "Pbam", "property": "refractive index and optical absorption", "method": {"name": "r²SCAN by independent particles, moved to HSE06's gap, without excitons, local fields, phonons or spin–orbit coupling", "program": "dft", "known_error": "In our tests on 54 crystals with direct gaps over 1.2 eV, it missed the refractive index measured below the gap by 3% on average, while Abbe numbers were about a quarter too high, and absorption near the edge was often only half the measured."}, "notes": ["Local fields, which are strong in a molecule or a molecular ion, would lower the index most along its bonds, and can halve the birefringence.", "Coordinates of k are in the reciprocal axes of the conventional cell."], "caution": "Some of these results are doubtful; see the notes after them.", "structure": {"cell": {"a": 11.118, "b": 12.781, "c": 4.01}, "sites": [["Ca", "2a", 0, 0, 0], ["Ca", "4g", 0.0866, 0.2547, 0], ["Ca", "4g", 0.177, 0.5133, 0], ["Ga", "4h", 0.174, 0.7124, 0.5], ["P", "4g", 0.161, 0.8158, 0], ["P", "4h", 0.0153, 0.413, 0.5], ["P", "4h", 0.1569, 0.1002, 0.5]], "relaxed_in": "r²SCAN", "starting_structure": "a guess, made by putting other elements into another crystal's structure, and relaxing or resizing it with learned potentials"}, "values": {"refractive_index_at_long_wavelengths": 3.0, "electronic_permittivity": 9.01, "refractive_index_at_589_nm": 3.53, "refractive_index_at_589_nm_by_polarisation": {"along a": 3.31, "along b": 3.94, "along c": 3.31}, "birefringence_at_long_wavelengths": 0.204, "birefringence_at_589_nm": 0.628, "abbe_number": null, "onset_of_direct_absorption_at_1_per_μm_eV": 1.63, "onset_above_band_gap_eV": 0.68, "onset_of_direct_absorption_at_10_per_μm_eV": 2.52, "direct_absorption_at_589_nm_per_μm": 6.5, "efficiency_of_an_ideal_solar_cell_0.5_μm_thick_by_direct_absorption_percent": 18.7}, "ground_state": {"method": "r²SCAN", "program": "dft", "energy_above_hull_meV_per_atom": 0, "magnetic_order": "none"}, "notes_on_the_results": {"notes": ["Every transition is moved up by 0.40 eV, which makes the least direct gap 0.95 eV, as in HSE06. That is also its band gap, to within 0.02 eV.", "The transition across r²SCAN's least direct gap, at a point near k = (0, 0.44, 0), is weak: its Kane energy 2|p|²/m is 0.02 eV, as a mean over polarisations (0.00 along a, 0.00 along b and 0.07 along c). That is summed over the 2 transitions within about 0.03 eV of the lowest. The first transition at that point whose mean Kane energy is 1 eV or more lies 1.10 eV higher.", "Direct absorption that is under 1 per μm, but can still matter in a thick piece, begins at the least direct gap of 0.95 eV.", "Some polarisation reaches 1 per μm at 1.06 eV, and at 1.77 eV all of them do, a spread of 0.71 eV. By axis, it is first reached at 1.76 eV along a, 1.76 eV along b and 1.06 eV along c. In between, the strongest absorption falls back to 1.3 per μm, at 1.54 eV.", "Up to 8 eV, the mean ε₂, smoothed by 0.1 eV, has a peak of 16 at 4.3 eV.", "Light of 589 nm lies above the direct gap, so the index there is the real part of a complex one, which we haven't tested and which can change fast with the wavelength. The mean index rises by 0.2762 from 656 to 486 nm, for an Abbe number of 9.2, which doesn't count, since the crystal absorbs at or near those wavelengths.", "Sunlight (AM1.5G) offers 51.4 mA/cm² above the band gap of 0.94 eV, of which a film 500 nm thick on a mirror, with no reflection at its front, absorbs 31.7. With only the radiative loss of a perfect absorber with that gap, a film's efficiency would be 18.7%.", "The onsets share the error of HSE06's gap. In our tests on 27 semiconductors to which it gave under 1 eV, HSE06 missed the measured gap by 0.2 eV on average.", "The remaining notes are on the crystal's structure and ground state.", "At its size, the gap in r²SCAN is typically 20 to 40% too narrow, by our tests, and can be under half the real one."]}, "run_times": {"this_property": ["HSE06 single point with band energies (26 atoms, 32 k-points, bands at 2 k-points): 36 s on 32 vCPUs (AMD EPYC).", "r²SCAN single point with independent-particle optics (26 atoms, 72 k-points, 263 bands, k·p interpolation between the k-points): 71 s on 16 vCPUs (AMD EPYC).", "r²SCAN single point with independent-particle optics (26 atoms, 72 k-points, 1 k-point for the optics, 88 empty bands): 27 s on 16 vCPUs (AMD EPYC).", "Together these used 45 vCPU-minutes."]}}